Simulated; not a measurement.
{"formula": "La4Cu4O4SeS3", "space_group": "P4mm", "property": "refractive index and optical absorption", "method": {"name": "r²SCAN by independent particles, moved to HSE06's gap, without excitons, local fields, phonons or spin–orbit coupling", "program": "dft", "known_error": "In our tests on 54 crystals with direct gaps over 1.2 eV, it missed the refractive index measured below the gap by 3% on average, while Abbe numbers were about a quarter too high, and absorption near the edge was often only half the measured."}, "notes": ["r²SCAN misplaces the f levels of La, so the transitions from or to them are unreliable.", "The onsets share the error of HSE06's gap. In our tests on 80 compounds of Cu or Ag, HSE06 missed the measured gap by 0.35 eV on average, and was usually too narrow.", "The remaining notes are on the crystal's structure and ground state.", "r²SCAN binds monovalent Cu in oxides too weakly against divalent Cu and the metal, by about 0.1 eV for each Cu atom in our test against measurement. So it makes Cu₂O unstable against CuO and Cu, though the real one is stable.", "r²SCAN puts Cu's and Ag's filled d levels too high, so such a compound's gap is typically 0.6 to 1.1 eV too narrow, and can close."], "structure": {"cell": {"a": 5.662, "c": 8.597}, "sites": [["La", "1a", 0, 0, -0.0023], ["La", "1b", 0.5, 0.5, 0], ["La", "2c", 0.5, 0, 0.2916], ["Cu", "4d", 0.263, 0.263, 0.6541], ["O", "4d", 0.2499, 0.2499, 0.1451], ["Se", "1a", 0, 0, 0.4892], ["S", "1b", 0.5, 0.5, 0.4838], ["S", "2c", 0.5, 0, 0.8068]], "relaxed_in": "r²SCAN", "starting_structure": "a calculated one from the Materials Project"}, "values": {"refractive_index_at_long_wavelengths": 2.49, "electronic_permittivity": 6.19, "refractive_index_at_589_nm": 2.63, "refractive_index_at_589_nm_by_polarisation": {"across c": 2.68, "along c": 2.53}, "birefringence_at_long_wavelengths": 0.107, "birefringence_at_589_nm": 0.145, "abbe_number": 13, "onset_of_direct_absorption_at_1_per_μm_eV": 2.98, "onset_above_band_gap_eV": 0.13, "onset_of_direct_absorption_at_10_per_μm_eV": 3.53, "direct_absorption_at_589_nm_per_μm": 0, "efficiency_of_an_ideal_solar_cell_0.5_μm_thick_by_direct_absorption_percent": 4.8}, "ground_state": {"method": "r²SCAN", "program": "dft", "energy_above_hull_meV_per_atom": 1, "magnetic_order": "none"}, "notes_on_the_results": {"notes": ["Every transition is moved up by 0.94 eV, which makes the least direct gap 2.85 eV, as in HSE06. That is also its band gap.", "The transition across r²SCAN's least direct gap, at Γ, is forbidden or nearly so: its Kane energy 2|p|²/m is under 0.01 eV. The first transition at that point whose mean Kane energy is 1 eV or more lies 0.31 eV higher.", "Some polarisation reaches 1 per μm at 2.96 eV, and at 3.51 eV all of them do, a spread of 0.55 eV. By axis, it is first reached at 2.96 eV across c and 3.51 eV along c.", "Up to 10 eV, the mean ε₂, smoothed, has peaks of 8.2 at 4.6 eV and 10 at 7.9 eV.", "Sunlight (AM1.5G) offers 2.7 mA/cm² above the band gap of 2.85 eV, of which a film 500 nm thick on a mirror, with no reflection at its front, absorbs 2.1. With only the radiative loss of a perfect absorber with that gap, a film's efficiency would be 4.8%."]}, "run_times": {"this_property": ["HSE06 single point (16 atoms, 32 k-points): 25 s on 16 vCPUs (AMD EPYC).", "r²SCAN single point with independent-particle optics, 2 runs (16 atoms, 64 k-points): 32 s (1 k-point for the optics, 73 empty bands) and 9.3 min (104 empty bands) on 4 vCPUs (AMD EPYC).", "Together these used 46 vCPU-minutes."]}}